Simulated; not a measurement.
{"formula": "Ba2Au6GeSi", "space_group": "C2/m", "property": "electric field gradients and quadrupole couplings", "method": {"name": "r²SCAN", "program": "dft", "known_error": "These runs use's own PAW data, which differ from the ground state's."}, "notes": ["The gradients are for atoms at rest. Vzz is the tensor's principal value of largest size. A coupling is the size of eQVzz/h, for the isotope's tabulated quadrupole moment Q (Stone, IAEA, INDC(NDS)-0833, 2021). A site's number counts its element's sites in the structure's order.", "Spin–orbit coupling is left out, which can move the gradients at and beside Au. In our tests it moved some heavy elements' by next to nothing, and Bi's in Bi₂Se₃ by over half."], "caution": "Some of these results are doubtful; see the notes after them.", "values": {"sites": {"Ba": {"Vzz_1e21_V_per_m2": -3.36, "asymmetry": 0.0, "isotope": "137Ba", "quadrupole_coupling_size_MHz": 19.2, "highest_NQR_line_MHz": 9.59}, "Au1": {"Vzz_1e21_V_per_m2": -21.6, "asymmetry": 0.01, "Vzz_axis": "towards a neighbouring Si", "isotope": "197Au", "quadrupole_coupling_size_MHz": 286, "highest_NQR_line_MHz": 143}, "Au2": {"Vzz_1e21_V_per_m2": -21.3, "asymmetry": 0.07, "Vzz_axis": "towards a neighbouring Si", "isotope": "197Au", "quadrupole_coupling_size_MHz": 281, "highest_NQR_line_MHz": 141}, "Ge": {"Vzz_1e21_V_per_m2": 0.69, "asymmetry": 0.2, "isotope": "73Ge", "quadrupole_coupling_size_MHz": 3.25, "highest_NQR_line_MHz": 0.54}, "Si": {"Vzz_1e21_V_per_m2": 1.12, "asymmetry": 0.02}}}, "structure": {"cell": {"a": 11.724, "b": 6.786, "c": 7.169, "beta": 122.86}, "sites": [["Ba", "4i", 0.2837, 0, 0.8487], ["Au", "4i", 0.2537, 0, 0.3238], ["Au", "8j", 0.0346, 0.2172, 0.3251], ["Ge", "2a", 0, 0, 0], ["Si", "2d", 0, 0.5, 0.5]], "relaxed_in": "r²SCAN", "starting_structure": "a calculated one from the Alexandria database"}, "ground_state": {"method": "r²SCAN", "program": "dft", "energy_above_hull_meV_per_atom": 64, "magnetic_order": "none"}, "notes_on_the_results": {"notes": ["By Löwdin's projections in the DFT code, Au1's d orbitals hold 9.68 electrons, and dxy + dx²−y² − (dxz + dyz)/2 − dz² is +0.12, with z along the axis of Vzz; Au2's d orbitals hold 9.67 electrons, and dxy + dx²−y² − (dxz + dyz)/2 − dz² is +0.12, with z along the axis of Vzz. These counts move charge from anions to cations, so they compare only between sites with like neighbours, and to about 0.03 electron. A positive imbalance makes Vzz more positive, but uneven p orbitals, which aren't counted, often outweigh it.", "The gradient at Au1 and Au2 is less sure than the known error says. Those of linear gold(I) were 11 to 38% too small, and those of square-planar gold(III) up to 1.9 mm/s off, most of all where the measured one is near zero.", "At Ba, Ge and Si, a coarser mesh of k-points may change the gradient by up to a quarter, or by 0.04 × 10²¹ V/m² where it is small.", "The remaining notes are on the crystal's structure and ground state.", "The crystal's structure is within 0.1 Å of space group R-3m."]}, "run_times": {"this_property": ["r²SCAN single point with electric field gradients (10 atoms, 12×12×12 k-mesh): 60 s on 16 vCPUs (Intel Xeon).", "r²SCAN single point with electric field gradients on a coarser k-mesh as a check (10 atoms, 800 k-points): 56 s on 4 vCPUs (Intel Xeon).", "r²SCAN single point (10 atoms, 384 k-points): 21 s on 16 vCPUs (AMD EPYC).", "Together these used 25 vCPU-minutes."]}}